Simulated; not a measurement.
{"formula": "Sc2PdGa", "space_group": "P4/mmm", "property": "plasma frequency and Fermi velocity", "method": {"name": "r²SCAN", "program": "The DFT code and BoltzTraP2 26.3.1", "known_error": "In our tests on 28 metals, its plasma frequencies missed the measured ones by 13% in the median and were mostly too high, most of all in the magnets Fe and FeSn, at 1.7 and 2.6 times the measured."}, "notes": ["BoltzTraP2 interpolated the bands from 654 irreducible k-points. The sums over the Fermi surface are at 300 K, without spin–orbit coupling. The plasma frequency is Drude's, unscreened. All electrons are taken to have one mean free path λ, which isn't calculated. Correlations that make electrons heavier are left out."], "values": {"plasma_frequency_eV": 4.25, "rms_fermi_velocity_1e5_m_per_s": 5.21, "resistivity_times_mean_free_path_1e-16_ohm_m2": 15.0, "lowest_plasma_frequency_eV": 3.89, "highest_plasma_frequency_eV": 4.41, "resistivity_times_mean_free_path_along_best_axis_1e-16_ohm_m2": 13.8, "resistivity_times_mean_free_path_along_worst_axis_1e-16_ohm_m2": 18.5}, "structure": {"cell": {"a": 3.339, "c": 6.561}, "sites": [["Sc", "2g", 0, 0, 0.2444], ["Pd", "1c", 0.5, 0.5, 0], ["Ga", "1d", 0.5, 0.5, 0.5]], "relaxed_in": "r²SCAN", "starting_structure": "a calculated one from the Open Quantum Materials Database"}, "ground_state": {"method": "r²SCAN", "program": "dft", "energy_above_hull_meV_per_atom": 4, "magnetic_order": "none"}, "notes_on_the_results": {"notes": ["The plasma frequency is 4.41 eV in the ab plane and 3.89 along c, with a root mean square of 4.25. On their own k-mesh, these sums have 0.47 states per eV and atom at the Fermi level.", "The resistivity times λ is 13.8 × 10⁻¹⁶ Ω m² in the ab plane and 18.5 along c, with a harmonic mean of 15.0."]}, "run_times": {"this_property": ["r²SCAN single point with band energies, 5 runs (4 atoms, 576 k-points): from 10 s (bands at 105 k-points) to 16 s (bands at 654 k-points) on 4 vCPUs (AMD EPYC), summing to 67 s.", "BoltzTraP2, band interpolation and Boltzmann transport, 3 runs (4 atoms, 3 bands): from 8 s (105 irreducible k-points) to 10 s (654 irreducible k-points) on 4 vCPUs (Intel Xeon), summing to 26 s.", "Together these used 6.2 vCPU-minutes."]}}